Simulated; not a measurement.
{"formula": "Y2Ge2O7", "space_group": "Fd-3m", "property": "point defect", "of": {"defect": "F on O's site", "site": ["O", "48f", 0.4236, 0.125, 0.125]}, "method": {"name": "r²SCAN supercell at one k-point, searched from several starting structures in PBEsol, corrected for its size, and set against HSE06's band edges", "program": "VASP 6.6.1, with our DFT code for the band edges and the permittivity, and pydefect 0.10.1 for the correction", "known_error": "Twenty donors' levels were 0.15 eV from measured ones on average, but the seven deeper than 0.1 eV were 0.4 off and the worst 1.4; formation energies were 0.5 eV off for Schottky and Frenkel pairs, nearly all in halides, and a like calculation of neutral oxygen vacancies was 0.8 eV off."}, "notes": ["The remaining notes are on the crystal's structure and ground state.", "The gap in r²SCAN is typically 20 to 30% too narrow, by our tests."], "caution": "Some of these results are doubtful; see the notes after them.", "structure": {"origin_choice": 2, "cell": {"a": 9.915}, "sites": [["Y", "16c", 0, 0, 0], ["Ge", "16d", 0.5, 0.5, 0.5], ["O", "8a", 0.125, 0.125, 0.125], ["O", "48f", 0.4236, 0.125, 0.125]], "relaxed_in": "r²SCAN", "starting_structure": "a calculated one from the Materials Project"}, "values": {"host_band_gap_eV": 5.19, "stable_charges": [1, 0], "further_charges_may_be_stable": true, "transition_levels": [{"charges": "+1/0", "above_valence_band_eV": null, "below_conduction_band_eV": null}], "formation_energy_with_fermi_level_at_valence_band_top_eV": {"+1": -2.51, "0": null, "-1": 7.68}, "formation_energy_with_fermi_level_in_mid_gap_eV": 0.08, "growth_for_these_energies": {"favours_the_defect": "most", "chemical_potentials_from_elements_at_0_K_eV": {"F": -3.93, "O": -2.73}, "in_equilibrium_with": ["elemental Ge", "solid GeO₂ from the Materials Project", "solid YF₃ from the Materials Project"]}, "unpaired_electrons": {"+1": 0, "0": 1}}, "ground_state": {"method": "r²SCAN", "program": "our DFT code", "energy_above_hull_meV_per_atom": 0, "magnetic_order": "none"}, "notes_on_the_results": {"notes": ["Charges from +1 to −1 were calculated, in a supercell of 88 atoms whose images lie 9.9 Å apart. There, at one mean-value k-point, away from Γ, VASP relaxed eleven defect structures with PBEsol, and then, with r²SCAN, the best at each charge that the defect held. A relaxation stops, often at its first step in the second functional, once it is predicted to gain under 4 meV more in the first or 8 meV in the second, and that gain is counted. One that runs out of steps may have up to 50 meV left. The size correction (after Kumagai and Oba) uses a static permittivity of 16.7. Of two sites it is on the one that is lowest at a charge of +1, by 0.59 eV in PBEsol. Its other charges were started only there, and on another site its levels may differ.", "Aligned by the mean electrostatic potential, HSE06's valence-band top lies 0.81 eV below r²SCAN's, and its conduction-band bottom 0.31 eV above r²SCAN's, whose gap is 4.07 eV with the supercell's settings. Unless it is said below, a deep level stays put while those edges move, so its depth changes by that edge's shift.", "It isn't known whether the defect can turn negative.", "At a charge of +1, it has 2 Ge at 2.04 Å and 2 Y at 2.58 Å, where O had 2 Ge at 1.91 Å and 2 Y at 2.46 Å. At a charge of 0 the defect has the localised electron. 39% of its orbital is on one Ge, with 36% in all on four O nearby. The Ge's 5 bonds to O, of 1.84 to 1.89 Å, lengthen by between 0.02 and 0.13 Å, and its bond to F, of 2.04 Å, lengthens by 0.27 Å.", "At a charge of −1 it or the atoms near it can rearrange, but the best such structure that was found misses being stable by 0.11 eV where it comes nearest: it has 2 Ge at 2.05 to 2.40 Å, 2 Y at 2.27 Å and 2 O at 2.38 Å, where O had 2 Ge at 1.91 Å, 2 Y at 2.46 Å and 2 O at 2.57 Å, and lies 0.6 Å off the site.", "The following capture's numbers are only for information, and aren't settled, since the energy of one of its two charges isn't. At a charge of 0 the defect can capture a hole from the valence-band top, which frees 4.89 eV. The atoms then move, by 2.2 amu^½ Å in mass-weighted distance, and give 1.60 eV to phonons, so the emission peaks at 3.29 eV. Of that relaxation, 0.34 eV is the correction for the cell's size, mostly for the ions' polarisation beyond it. The motion and its forces are only those within the cell. By the forces that set off that motion, the phonons' mean energy is 66 meV, and so the Huang–Rhys factor is 24. That makes the band 0.76 eV wide at half its height in the cold, and 0.83 eV at 300 K. The two states' parabolas cross 1.7 eV up, which is the classical barrier to capture without light. Any error in HSE06's gap passes into these energies.", "At a charge of 0 the electron is loosely trapped. In our tests such ones came out up to 1.1 eV deeper than in HSE06, so that charge's energy and levels aren't settled.", "These numbers aren't settled, and are only for information. With the Fermi level at the valence-band top, the formation energy came out at 2.38 eV at a charge of 0. A localised carrier's energy is from an orbital of the distorted cell without it, and moves with its band edge from r²SCAN to HSE06. Counted from the valence-band top, the runs put the level (+1/0) at 4.89 eV.", "F₂ and O₂ are taken as no richer than at 1000 K and 1 bar, and all else is at 0 K. With the Fermi level less than 2.51 eV above the valence-band top its energy is below zero, so it would form until it had pushed the Fermi level back.", "Only the nearest neighbours are listed, so longer bonds may be left out. HSE06 often makes so wide a gap too narrow, by a few tenths of an eV or, in the widest, by over 2 eV, so levels may lie further from one edge or both than is given, and one just inside the true gap may be missed. The edges' error also passes into the formation energies of charged states, and of those with a shallow or localised carrier."]}, "run_times": {"this_property": ["Our DFT code, r²SCAN single point (22 atoms, 4×4×4 k-mesh): 6 s on 4 vCPUs (Intel Xeon 6975P-C).", "Our DFT code, HSE06 single point with band energies, 2 runs (22 atoms, 3×3×3 k-mesh, bands at 1 k-point): 18 to 24 s each on 16 vCPUs (AMD EPYC).", "Our DFT code, r²SCAN single point with band energies (22 atoms, 4×4×4 k-mesh, bands at 4 k-points): 7 s on 4 vCPUs (Intel Xeon 6975P-C).", "Our DFT code, r²SCAN DFPT Γ-point phonons, permittivity and Born charges with their ground state (22 atoms, 4×4×4 k-mesh, further k-points of its own for the field's response): 7.3 min on 4 vCPUs (AMD EPYC 7R43).", "pydefect, finite-size charge corrections, 13 runs: 2 to 4 s each on 4 vCPUs, summing to 42 s.", "Its runs, timed or not, include those on the perfect crystal, and any on an element, but not those behind its hull of competing phases."]}}